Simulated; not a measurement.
{"title": "Electromigration barriers: the Cu adatom on CuAl(100)", "crystal": {"formula": "CuAl", "structure": "space group C2/m", "space group": "C2/m (12)", "r²SCAN conventional cell's edges in Å, and its angles": [11.975, 4.066, 6.854, 90.0, 124.883, 90.0]}, "face": "An ideal cut, bare and relaxed, with no search for a reconstruction or segregation. It has Al and Cu outermost. Of this plane's 6 ideal cuts it's the lowest in r²SCAN, at the exact composition. Those cuts are all between whole layers. A face with only part of its top layer wasn't among them, and can be lower.", "method": "Plane-wave PAW DFT, in a periodic slab of 76 atoms, 8.2 Å thick, with its lowest layers held, about 15 Å of vacuum and a dipole correction, at the perfect crystal's lattice at 0 K, with no spin–orbit coupling or zero-point energy. The learned potential PET-MAD proposed the starting structures, and gives none of the values. Structures and vibrations are r²SCAN's, without spin, with 0.25 eV of Gaussian smearing and k-points about 0.23 Å⁻¹ apart. Energies are single points on an interpolated mesh that is twice as fine, extrapolated from 0.15 eV of smearing to none, each with a search for lower electronic and magnetic states at 0.30 Å⁻¹. PBEsol and RPBE take those structures, scaled to their own volumes of the crystal. The smooth cutoff's middle is 450 eV in r²SCAN and 360 eV in the others. The vibrations of form 2 and the saddle of hop 4 were run separately, in 16 minutes on an H100, and aren't among its listed runs.", "lab_check": "This method missed its lab check. The main method differed from 11 measured barriers of a metal's own adatom, on faces of Al, Cu, Ir, Rh and W, by 22% on average (9 too high), and gave no value for 1 more. Our limit for passing is 20%. Vacancies, formation energies and compounds' faces are unchecked.", "our_tests": "In r²SCAN, on pure metals, larger slabs moved 47 defects' easiest barriers on average by 5% of their mean size (0.29 eV at most, and 8 by over 10%), their formation energies by 10% (0.22 eV, and 22), and 39 activation energies by 4% (0.28 eV, and 7). Denser k-points moved barriers and activation energies by under 1% on average, and δD's prefactor by up to twofold. Compounds' faces weren't tested so. A search can miss a lower form or route. ", "about": "As this defect travels it carries 1 Cu atom with it. A migration barrier is the highest saddle of the lowest route found on which the defect advances without end, over the lowest form that has the same atoms, which needn't lie on that route. How much it carries depends on its number too, so the activation energy adds its formation energy, with atoms taken from or given to the bulk. That is an effective energy at 300 °C, with the chemical potentials that the bulk's single defects set at the exact composition. δD is its number per area in equilibrium, with its vibrations' entropy, times its diffusion coefficient and an atom's volume, on a terrace with no steps or thermal expansion. Neither δD nor the activation energy is given where it forms for under 0.15 eV in this slab, since a face with so cheap a defect wouldn't stay as it was cut. Rates are from classical harmonic transition-state theory, with the forms in equilibrium with each other, and are poor for barriers under about 0.15 eV. All methods use r²SCAN's vibrations of all the free atoms, in which any mode under 0.7 THz counts as that, but for a saddle's unstable one. Diffusion is that of a walk on the listed hops. A hop with no prefactor of its own takes that of r²SCAN's limiting one, and a form with no vibrations of its own takes the entropy of r²SCAN's lowest. The walk's count of parallel paths can be threefold off. The temperatures stand for a working chip, an accelerated test and the hottest step in making its wiring, at zero pressure. The current's force isn't calculated here. Lengths are in Å, volumes in Å³, charges in e and moments in μB. Bader charges are rough, and are left out where the program found their basins unstable.", "search": {"about": "The potential tried the extra atom's hops, alone and in exchange with a neighbour. The defect could have at most two further misplaced atoms or empty sites, within about 5 Å, and no deeper than 1.6 Å. It sought no saddle over 7 eV. r²SCAN screened the likely hops by single points, and refined the lowest routes by climbing-image elastic bands.", "on the potential": {"forms": 6, "elastic bands": 79}, "in r²SCAN": {"single points": 19, "relaxations": 5, "elastic bands": 7}}, "supercell": [[8.1312, -6.8543, 0.0], [8.1312, 6.8543, 0.0], [0.0, 0.0, 24.0]], "top layers of the clean face, in r²SCAN": {"Al": {"mean Bader charge": 1.27}, "Cu": {"mean Bader charge": -1.44}}, "forms, with energies over each method's lowest": [{"form": 1, "energy, eV": {"r²SCAN": 0.0, "PBEsol": 0.03, "RPBE": 0.0}, "in r²SCAN": {"parts": [{"part": "Cu adatom", "height over the top": 0.38, "straight beneath": "Cu, 2.4 down", "neighbours": {"Cu": "1 at 2.38, 1 at 2.40, 1 at 2.51", "Al": "2 at 2.52"}, "Bader charge": -0.43}], "structure": {"elements, in order": "Al12Cu16Al24Cu25", "positions": [[10.164, -1.3276, 7.5025], [8.1312, -4.2325, 7.8293], [8.1312, -6.8514, 9.0332], [14.2296, -1.3276, 7.5025], [4.0656, 2.6218, 7.8293], [4.0656, 0.0029, 9.0332], [2.0328, -1.3276, 7.5025], [8.1312, 2.6218, 7.8293], [8.1312, 0.0029, 9.0332], [6.0984, -1.3276, 7.5025], [12.1968, 2.6218, 7.8293], [12.1968, 0.0029, 9.0332], [10.164, -3.5441, 6.5], [8.1312, -6.7288, 6.6546], [2.0328, 1.1224, 7.9648], [10.164, -3.4243, 9.0332], [6.0984, 3.3102, 6.5], [4.0656, 0.1255, 6.6546], [6.0984, 1.1224, 7.9648], [6.0984, 3.43, 9.0332], [10.164, 3.3102, 6.5], [8.1312, 0.1255, 6.6546], [10.164, 1.1224, 7.9648], [10.164, 3.43, 9.0332], [6.0984, -3.5441, 6.5], [12.1968, 0.1255, 6.6546], [14.2296, 1.1224, 7.9648], [6.0984, -3.4243, 9.0332], [8.1312, -2.6125, 10.1965], [2.0209, 1.354, 10.5401], [8.1313, -4.7206, 12.3745], [10.1731, -0.8365, 12.736], [10.1406, -3.1914, 14.1886], [2.0354, 1.0323, 14.7441], [12.1972, -2.6006, 10.2561], [6.0996, 1.3637, 10.5265], [4.0696, 2.1462, 12.3024], [14.2249, -0.8554, 12.7313], [6.0923, 3.6713, 14.1823], [6.1028, 1.03, 14.7701], [8.1312, 4.2572, 10.2538], [10.1627, 1.3636, 10.5265], [8.1312, 2.1602, 12.3091], [2.0371, -0.8553, 12.7313], [10.1699, 3.6712, 14.1823], [10.1592, 1.0301, 14.77], [4.0652, -2.6004, 10.2558], [14.2413, 1.354, 10.5401], [12.1926, 2.1462, 12.3022], [6.0889, -0.8364, 12.7358], [6.1215, -3.1913, 14.1887], [14.2267, 1.0322, 14.7445], [10.1632, -1.1065, 10.0928], [8.1312, -0.1079, 11.3995], [10.1732, -3.2805, 11.6265], [8.131, -2.2831, 12.7323], [8.131, -6.7839, 13.901], [8.131, -4.4618, 14.8629], [14.2299, -1.1074, 10.0892], [12.1988, -0.1485, 11.409], [6.0985, 3.5878, 11.6272], [12.1865, -2.3338, 13.0439], [4.0687, 0.067, 13.885], [4.067, 2.4032, 14.7267], [2.0324, -1.1073, 10.0892], [8.131, 6.7065, 11.4175], [10.164, 3.5879, 11.627], [8.1311, 4.5355, 13.0281], [8.1309, 0.1089, 13.8794], [8.1311, 2.4457, 14.7297], [6.0993, -1.1064, 10.0928], [4.0632, -0.1484, 11.4089], [6.0891, -3.2806, 11.6264], [4.0756, -2.3338, 13.0437], [12.1933, 0.0669, 13.8852], [12.1952, 2.4029, 14.7266], [-0.0001, 4.8903, 15.0954]]}}}, {"form": 2, "energy, eV": {"r²SCAN": 0.01, "PBEsol": 0.0, "RPBE": 0.1}, "in r²SCAN": {"parts": [{"part": "Cu on Al's site", "site's depth under the top": 0.6}, {"part": "Al adatom", "height over the top": 0.43, "straight beneath": "no atom", "neighbours": {"Cu": "1 at 2.42, 1 at 2.45, 2 at 2.48", "Al": "1 at 2.86"}}], "the parts' distances from each other, from an antisite's lattice site": [2.28], "its vibrations' entropy over form 1's, in k": 0.1, "its share of these defects at 300 °C": 0.64}}, {"form": 3, "energy, eV": {"r²SCAN": 0.19, "PBEsol": 0.24, "RPBE": 0.14}, "in r²SCAN": {"parts": [{"part": "Cu adatom", "height over the top": 0.18, "straight beneath": "Al, 2.3 down", "neighbours": {"Al": "1 at 2.37, 2 at 2.38", "Cu": "2 at 2.54, 2 at 2.93"}}]}}, {"form": 4, "energy, eV": {"r²SCAN": 0.64, "PBEsol": 0.7, "RPBE": 0.49}, "in r²SCAN": {"parts": [{"part": "Cu adatom", "height over the top": 1.49, "straight beneath": "Cu, 9.6 down", "neighbours": {"Cu": "2 at 2.39", "Al": "2 at 2.50"}}]}}, {"form": 5, "energy, eV": {"r²SCAN": 0.7, "PBEsol": 0.75, "RPBE": 0.54}, "in r²SCAN": {"parts": [{"part": "Cu adatom", "height over the top": 1.59, "straight beneath": "no atom", "neighbours": {"Al": "1 at 2.36, 1 at 2.42", "Cu": "2 at 2.50"}}]}}], "hops, with energies likewise": [{"hop": 1, "from form": 1, "to form": 3, "moves": ["Cu goes 2.19 Å"], "saddle, eV": {"r²SCAN": 0.21, "PBEsol": 0.26, "RPBE": 0.18}, "r²SCAN Vineyard prefactor from form 1, THz": 1.9}, {"hop": 2, "from form": 2, "to form": 1, "moves": ["Cu goes 2.69 Å, from Al's site to off the sites", "Al goes 2.31 Å, from off the sites to Al's site"], "saddle, eV": {"r²SCAN": 0.78, "PBEsol": 0.7, "RPBE": 0.63}}, {"hop": 3, "from form": 1, "to form": 4, "moves": ["Cu goes 2.73 Å"], "saddle, eV": {"r²SCAN": 0.94, "PBEsol": 0.98, "RPBE": 0.78}}, {"hop": 4, "from form": 4, "to form": 5, "moves": ["Cu goes 3.0 Å"], "saddle, eV": {"r²SCAN": 1.11, "PBEsol": 1.16}, "r²SCAN Vineyard prefactor from form 1, THz": 5.4}, {"hop": 5, "from form": 5, "to form": 2, "moves": ["Al goes 2.4 Å, from Al's site to off the sites", "Cu goes 2.45 Å, from off the sites to Al's site"], "saddle, eV": {"r²SCAN": 1.23, "PBEsol": 1.24, "RPBE": 0.99}, "r²SCAN Vineyard prefactor from form 1, THz": 140.0}, {"hop": 6, "from form": 5, "to form": 1, "moves": ["Cu goes 3.2 Å"], "saddle, eV": {"r²SCAN": 1.25, "PBEsol": 1.31, "RPBE": 1.0}, "r²SCAN Vineyard prefactor from form 1, THz": 7.1}], "directions": {"along [0-10]": {"the hops in one period of r²SCAN's route, each in some orientation and sense": [1, 1], "limiting hop": {"r²SCAN": 1, "PBEsol": 1, "RPBE": 1}, "migration barrier, eV": {"r²SCAN": 0.21, "PBEsol": 0.26, "RPBE": 0.18, "spread": "0.09 eV, or 41% of their mean size"}, "activation energy, with its formation, eV": {"r²SCAN": 1.06, "PBEsol": 1.08, "RPBE": 0.86, "spread": "0.22 eV, or 22% of their mean size"}, "rates": {"r²SCAN unstable mode, i THz": 0.4, "r²SCAN Vineyard prefactor from form 1, in the fixed cell, THz": 1.9, "prefactor in a method with another limiting hop or lowest form, from r²SCAN's vibrations of those, as used, THz": {"PBEsol": 1.7}, "log10 of the passages over one such saddle each way, per second, over the number of defects in the lowest form": {"100 °C": {"r²SCAN": 9.5, "PBEsol": 8.7, "RPBE": 9.9, "spread": 1.2}, "300 °C": {"r²SCAN": 10.4, "PBEsol": 9.9, "RPBE": 10.7, "spread": 0.8}, "400 °C": {"r²SCAN": 10.7, "PBEsol": 10.2, "RPBE": 11.0, "spread": 0.8}}}, "log10 of the defect's own diffusion coefficient at 300 °C, in cm²/s": {"r²SCAN": -5.1, "PBEsol": -5.6, "RPBE": -4.5}, "log10 of δD, in cm³/s": {"100 °C": {"r²SCAN": -24.9, "PBEsol": -25.1, "RPBE": -22.2, "spread": 2.9}, "300 °C": {"r²SCAN": -19.9, "PBEsol": -20.1, "RPBE": -18.2, "spread": 1.9}, "400 °C": {"r²SCAN": -18.5, "PBEsol": -18.7, "RPBE": -17.0, "spread": 1.7}}, "limiting saddle, in r²SCAN": {"moving atoms": [{"element": "Cu", "off the straight line": 0.18, "neighbours": {"Cu": "1 at 2.33, 1 at 2.51", "Al": "1 at 2.38, 1 at 2.59, 1 at 2.64"}, "Bader charge": -0.56}], "structure": {"elements, in order": "Al12Cu16Al24Cu25", "positions": [[10.164, -1.3276, 7.5025], [8.1312, -4.2325, 7.8293], [8.1312, -6.8514, 9.0332], [14.2296, -1.3276, 7.5025], [4.0656, 2.6218, 7.8293], [4.0656, 0.0029, 9.0332], [2.0328, -1.3276, 7.5025], [8.1312, 2.6218, 7.8293], [8.1312, 0.0029, 9.0332], [6.0984, -1.3276, 7.5025], [12.1968, 2.6218, 7.8293], [12.1968, 0.0029, 9.0332], [10.164, -3.5441, 6.5], [8.1312, -6.7288, 6.6546], [2.0328, 1.1224, 7.9648], [10.164, -3.4243, 9.0332], [6.0984, 3.3102, 6.5], [4.0656, 0.1255, 6.6546], [6.0984, 1.1224, 7.9648], [6.0984, 3.43, 9.0332], [10.164, 3.3102, 6.5], [8.1312, 0.1255, 6.6546], [10.164, 1.1224, 7.9648], [10.164, 3.43, 9.0332], [6.0984, -3.5441, 6.5], [12.1968, 0.1255, 6.6546], [14.2296, 1.1224, 7.9648], [6.0984, -3.4243, 9.0332], [8.1293, -2.6023, 10.2559], [2.0355, 1.3526, 10.5397], [8.1403, -4.7115, 12.3278], [10.1593, -0.8584, 12.7329], [10.2497, -3.2893, 14.117], [2.0301, 0.9935, 14.7793], [12.2005, -2.604, 10.2405], [6.0903, 1.3589, 10.5241], [4.0761, 2.1382, 12.3351], [14.2325, -0.8384, 12.7378], [6.0588, 3.6725, 14.17], [6.0825, 1.0349, 14.7495], [8.1305, 4.2614, 10.248], [10.1724, 1.3576, 10.5301], [8.1329, 2.1709, 12.275], [2.0262, -0.8653, 12.7412], [10.1631, 3.6062, 14.1586], [10.1249, 0.9667, 14.8806], [4.068, -2.6015, 10.2574], [14.2341, 1.3557, 10.5397], [12.1974, 2.1357, 12.3235], [6.0777, -0.8624, 12.7106], [6.0641, -3.194, 14.1862], [14.2358, 1.0522, 14.7624], [10.1667, -1.1079, 10.0845], [8.1354, -0.1541, 11.3973], [10.1633, -3.2666, 11.6132], [8.1081, -2.3277, 13.0099], [8.127, -6.7656, 13.8923], [8.1444, -4.3904, 14.7662], [14.2281, -1.1053, 10.0923], [12.1917, -0.1406, 11.4142], [6.1055, 3.5818, 11.6166], [12.2126, -2.313, 12.9404], [4.0628, 0.0169, 13.9015], [4.0817, 2.3348, 14.7734], [2.0335, -1.1104, 10.0907], [8.1338, 6.7002, 11.416], [10.1633, 3.5882, 11.6166], [8.1236, 4.5354, 13.038], [8.0718, 0.1835, 13.804], [8.1106, 2.4644, 14.7109], [6.095, -1.1064, 10.0862], [4.0517, -0.1432, 11.4123], [6.0992, -3.2789, 11.6298], [4.0514, -2.3502, 13.0228], [12.1854, 0.0458, 13.9102], [12.1711, 2.363, 14.754], [1.0171, 5.4315, 15.1057]]}}}, "across [0-10]": {"the hops in one period of r²SCAN's route, each in some orientation and sense": [5, 2, 3, 4], "limiting hop": {"r²SCAN": 5, "PBEsol": 5, "RPBE": 5}, "migration barrier, eV": {"r²SCAN": 1.23, "PBEsol": 1.24, "RPBE": 0.99, "spread": "0.25 eV, or 22% of their mean size"}, "activation energy, with its formation, eV": {"r²SCAN": 2.08, "PBEsol": 2.05, "RPBE": 1.67, "spread": "0.40 eV, or 21% of their mean size"}, "rates": {"r²SCAN unstable mode, i THz": 1.5, "r²SCAN Vineyard prefactor from form 1, in the fixed cell, THz": 140.0, "prefactor in a method with another limiting hop or lowest form, from r²SCAN's vibrations of those, as used, THz": {"PBEsol": 120.0}, "log10 of the passages over one such saddle each way, per second, over the number of defects in the lowest form": {"100 °C": {"r²SCAN": -2.4, "PBEsol": -2.7, "RPBE": 0.8, "spread": 3.5}, "300 °C": {"r²SCAN": 3.4, "PBEsol": 3.2, "RPBE": 5.4, "spread": 2.2}, "400 °C": {"r²SCAN": 5.0, "PBEsol": 4.8, "RPBE": 6.7, "spread": 1.9}}}, "log10 of the defect's own diffusion coefficient at 300 °C, in cm²/s": {"r²SCAN": -11.6, "PBEsol": -12.0, "RPBE": -9.0}, "log10 of δD, in cm³/s": {"100 °C": {"r²SCAN": -35.9, "PBEsol": -35.9, "RPBE": -30.3, "spread": 5.6}, "300 °C": {"r²SCAN": -26.4, "PBEsol": -26.5, "RPBE": -22.6, "spread": 3.9}, "400 °C": {"r²SCAN": -23.8, "PBEsol": -23.9, "RPBE": -20.6, "spread": 3.3}}, "limiting saddle, in r²SCAN": {"moving atoms": [{"element": "Al", "off the straight line": 0.83, "neighbours": {"Cu": "1 at 2.32, 1 at 2.51, 1 at 2.60, 1 at 2.82, 1 at 3.05", "Al": "1 at 2.62, 1 at 2.87"}, "Bader charge": 1.05}, {"element": "Cu", "off the straight line": 0.27, "neighbours": {"Al": "1 at 2.32, 1 at 2.40", "Cu": "1 at 2.39, 1 at 2.49"}, "Bader charge": -0.76}], "structure": {"elements, in order": "Al12Cu16Al24Cu25", "positions": [[10.164, -1.3276, 7.5025], [8.1312, -4.2325, 7.8293], [8.1312, -6.8514, 9.0332], [14.2296, -1.3276, 7.5025], [4.0656, 2.6218, 7.8293], [4.0656, 0.0029, 9.0332], [2.0328, -1.3276, 7.5025], [8.1312, 2.6218, 7.8293], [8.1312, 0.0029, 9.0332], [6.0984, -1.3276, 7.5025], [12.1968, 2.6218, 7.8293], [12.1968, 0.0029, 9.0332], [10.164, -3.5441, 6.5], [8.1312, -6.7288, 6.6546], [2.0328, 1.1224, 7.9648], [10.164, -3.4243, 9.0332], [6.0984, 3.3102, 6.5], [4.0656, 0.1255, 6.6546], [6.0984, 1.1224, 7.9648], [6.0984, 3.43, 9.0332], [10.164, 3.3102, 6.5], [8.1312, 0.1255, 6.6546], [10.164, 1.1224, 7.9648], [10.164, 3.43, 9.0332], [6.0984, -3.5441, 6.5], [12.1968, 0.1255, 6.6546], [14.2296, 1.1224, 7.9648], [6.0984, -3.4243, 9.0332], [8.1455, -2.6198, 10.3194], [2.0306, 1.3599, 10.5675], [8.0922, -4.7117, 12.3525], [10.1346, -0.8172, 12.5444], [10.6636, -1.8549, 14.8919], [2.0021, 1.0646, 14.7209], [12.1815, -2.6162, 10.2835], [6.0873, 1.35, 10.5314], [4.1051, 2.1375, 12.3367], [14.2386, -0.8643, 12.6937], [6.0925, 3.7018, 14.1785], [6.0472, 1.0985, 14.7054], [8.1336, 4.2596, 10.2489], [10.1598, 1.3602, 10.5261], [8.1411, 2.1362, 12.3112], [2.03, -0.8541, 12.7367], [10.1564, 3.6225, 14.1732], [10.1566, 0.9657, 14.8561], [4.0641, -2.5991, 10.2477], [14.2436, 1.3613, 10.5332], [12.1822, 2.1402, 12.3043], [6.1002, -0.8752, 12.7603], [6.1073, -3.1659, 14.216], [14.205, 1.0406, 14.6808], [10.1579, -1.1145, 10.0484], [8.0822, -0.1356, 11.4011], [10.1623, -3.3082, 11.7485], [8.213, -2.3477, 13.1387], [8.1128, -6.7959, 13.8487], [8.0815, -4.4632, 14.7908], [14.2237, -1.1092, 10.0718], [12.2222, -0.1286, 11.3885], [6.1129, 3.5737, 11.6196], [12.1909, -2.3162, 12.9494], [4.0413, 0.1189, 13.8614], [3.9715, 2.5835, 14.7616], [2.0347, -1.1029, 10.085], [8.1382, 6.7003, 11.3934], [10.1672, 3.5855, 11.6222], [8.1382, 4.5103, 13.0347], [8.1354, 0.0343, 13.9123], [8.1204, 2.3858, 14.7316], [6.1062, -1.1203, 10.0966], [4.0692, -0.1665, 11.4079], [6.0819, -3.2728, 11.6393], [4.0618, -2.3314, 13.0471], [12.1575, 0.0218, 13.885], [12.181, 2.396, 14.7172], [1.881, 3.0785, 16.0219]]}}}}, "for reference, copper's adatom on (111), calculated alike": {"migration barrier, eV": {"r²SCAN": 0.05, "PBEsol": 0.05, "RPBE": 0.05}, "activation energy, with its formation, eV": {"r²SCAN": 0.94, "PBEsol": 0.99, "RPBE": 0.75}}, "doubts": ["In r²SCAN the Cu vacancy on (100) forms for under 0.15 eV, so in equilibrium this face wouldn't stay as it was cut.", "Some of these results are doubtful; see the notes after them."], "notes_on_the_results": {"doubts": ["On the potential it also had a lower form that was too wide, deep or tangled to be followed."]}, "run_times": ["r²SCAN relaxation of the crystal, and its stresses in each functional, in the DFT code (10 atoms): 344 s on 16 vCPUs (AMD EPYC).", "r²SCAN relaxation of the clean face in the DFT code (19 atoms): 13 s on 16 vCPUs (AMD EPYC).", "r²SCAN relaxation, 4 runs (76 to 77 atoms): 50 to 107 s each on 16 vCPUs (AMD EPYC, AMD EPYC 9755, Intel Xeon Platinum 8259CL).", "r²SCAN single point, with a search for lower electronic states, in the DFT code, 8 runs (76 to 77 atoms): 253 to 967 s each on 16 vCPUs (AMD EPYC, Intel Xeon, Intel Xeon 6975P-C).", "PBEsol single point, with a search for lower electronic states, in the DFT code, 7 runs (76 to 77 atoms): 94 to 342 s each on 16 vCPUs (AMD EPYC, Intel Xeon).", "RPBE single point, with a search for lower electronic states, in the DFT code, 7 runs (76 to 77 atoms): 140 to 336 s each on 16 vCPUs (AMD EPYC, Intel Xeon).", "r²SCAN vibrations in the DFT code (76 atoms): 2,433 s on 16 vCPUs (Intel Xeon).", "search for forms and paths on a learned potential, 2 runs (77 atoms): 921 to 1,049 s each on 16 vCPUs (AMD EPYC).", "r²SCAN single points on proposed structures in the DFT code, 4 runs (77 atoms): 52 to 444 s each on 16 vCPUs (AMD EPYC, Intel Xeon, Intel Xeon 6975P-C).", "r²SCAN relaxation, 3 runs (77 atoms): 11 to 16 s each on one H100.", "r²SCAN climbing-image elastic band in the DFT code, 7 runs (77 atoms): 27 to 50 s each on one H100.", "PBEsol single point, with a search for lower electronic states, in the DFT code, 5 runs (77 atoms): 14 to 22 s each on one H100.", "RPBE single point, with a search for lower electronic states, in the DFT code, 5 runs (77 atoms): 15 to 34 s each on one H100.", "r²SCAN single point, with a search for lower electronic states, in the DFT code, 4 runs (77 atoms): 25 to 43 s each on one H100.", "r²SCAN vibrations, for some of the atoms, in the DFT code, 10 runs (77 atoms): 102 to 145 s each on one H100.", "r²SCAN vibrations, for some of the atoms, in the DFT code, 4 runs (77 atoms): 2,285 to 11,287 s each on 16 vCPUs (AMD EPYC, Intel Xeon).", "r²SCAN single points on proposed structures in the DFT code (77 atoms): 8 s on one H100."]}